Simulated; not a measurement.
{"formula": "Na2SiO3", "space_group": "Cmc2_1", "property": "relaxed structure and ground state", "method": {"name": "r²SCAN", "program": "dft", "in_general": "The crystal is relaxed with density functional theory in a plane-wave PAW code, using r²SCAN, a meta-GGA functional, with spin. DFT starts from a learned potential's guess (PET-MAD or PET-OMat) where that lies near the starting structure, and from the starting structure too where the guess goes far. A few collinear magnetic orders are tried wherever a moment survives, and the relaxation keeps the starting symmetry unless such an order lowers it. All this is at 0 K, for perfectly ordered crystals, without zero-point energy, spin–orbit coupling, a Hubbard U or long-range dispersion forces."}, "structure": {"cell": {"a": 10.514, "b": 6.064, "c": 4.795}, "sites": [["Na", "8b", 0.1654, 0.1616, 0], ["Si", "4a", 0, 0.3418, 0.4611], ["O", "4a", 0, 0.4138, 0.1223], ["O", "8b", 0.1299, 0.2116, 0.5179]], "relaxed_in": "r²SCAN", "starting_structure": "a measured one from the Crystallography Open Database", "before_relaxation": {"space_group": "Cmc2_1", "cell": {"a": 10.43, "b": 6.02, "c": 4.81}, "sites": [["Na", "8b", 0.166, 0.161, 0], ["Si", "4a", 0, 0.334, 0.437], ["O", "4a", 0, 0.423, 0.105], ["O", "8b", 0.13, 0.214, 0.5]]}}, "values": {"volume_Å3_per_atom": 12.74, "density_g_per_cm3": 2.65, "formation_energy_eV_per_atom": -2.555, "cohesive_energy_eV_per_atom": 5.11, "band_gap_eV": 4.64, "least_direct_gap_eV": 4.93, "magnetic_order": "none"}, "measured": ["Measured at an unlisted temperature: a = 10.430 Å, b = 6.020 Å and c = 4.810 Å (Grund and Pizy, Acta Crystallographica 5, 837, 1952; COD 2310858). The relaxed volume is 1.2% larger. In the measured cell, the relaxed fractional coordinates put every atom within 0.08 Å of its measured place."], "notes_on_the_results": {"notes": ["Relaxed Na₂SiO₃: space group Cmc2_1, 12 atoms in the primitive cell, 12.74 Å³ per atom, 2.65 g/cm³", "Neighbours: Na has 5 O at 2.29 to 2.53 Å [distorted NaO₅ trigonal bipyramid]. Si has 4 O (2 at 1.60, 1 at 1.67 and 1 at 1.68 Å) [SiO₄ tetrahedron, angles 103 to 117°]. O1 has 2 Si at 1.67 and 1.68 Å (133° apart) and 2 Na at 2.39 Å. O2 has 1 Si at 1.60 Å and 4 Na at 2.29 to 2.53 Å. The shortest Na–Si distance is 3.02 Å, Si–Si 3.07 Å and Na–Na 3.10 Å.", "Formation energy: −2.555 eV per atom, from bcc Na (space group Im-3m), Si (space group Fd-3m) and O₂ molecules.", "Cohesive energy: 5.11 eV per atom, from free atoms. The elements' own are Na 1.08, Si 4.67, O 2.84. The calculated values leave out spin–orbit coupling, which hardly changes the cohesive energy of this crystal. That estimate has only the changes in the elements' own cohesive energies.", "Magnetism: no moments survive from a start with parallel spins.", "Band gap (r²SCAN): 4.64 eV, indirect, from the zone-boundary point k = (0, 0, 0.5) to Γ. The least direct gap is 4.93 eV, at Γ. Here k is in the reciprocal axes of the conventional cell."]}, "run_times": {"this_calculation": ["r²SCAN single point, 2 runs (12 atoms): 7 s (252 k-points) and 12 s (72 k-points, spin-polarised) on 4 vCPUs.", "r²SCAN relaxation (12 atoms, 72 k-points, 5 steps): 14 s on 4 vCPUs (Intel Xeon 6975P-C).", "r²SCAN single point with band energies, 2 runs (12 atoms, 72 k-points): 7 s (bands at 15 k-points) and 34 s (bands at 86 k-points) on 4 vCPUs (AMD EPYC).", "Together these used 4.9 vCPU-minutes."]}}